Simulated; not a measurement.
{"formula": "BaAgF5", "space_group": "P-1", "property": "spin–orbit splittings at the band edges", "method": {"name": "r²SCAN with spin–orbit coupling", "program": "dft", "known_error": "In our tests on 11 semiconductors with no atom heavier than tellurium, r²SCAN's split-off energies were typically 5% under the measured ones (in Carrier and Wei, arXiv:cond-mat/0403409), while its gaps are usually too narrow, and its spin splittings have had only one test against measurement (Sakano et al., arXiv:1205.3005)."}, "notes": ["The bands, and so the gap, were made self-consistent with spin–orbit coupling, with no atom moved.", "The crystal has an inversion, which with time reversal keeps every level twofold, so no band's spins are split.", "Coordinates of k are in the reciprocal axes of the conventional cell.", "The remaining notes are on the crystal's structure and ground state.", "In our tests on oxides and fluorides of Cu or Ag that is beyond divalent, the gap in r²SCAN was typically 45 to 65% narrower than HSE06's, which may itself be too wide."], "values": {"r²SCAN_gap_without_the_coupling_eV": 1.45, "r²SCAN_gap_with_the_coupling_eV": 1.45, "valence_top_at": "zone-boundary point k = (0.5, 0, 0)", "conduction_bottom_at": "zone-boundary point k = (0.5, 0, 0)", "valence_spin_splitting_meV": 0, "valence_spin_splitting_coefficient_α_eV_Å": 0, "conduction_spin_splitting_meV": 0, "conduction_spin_splitting_coefficient_α_eV_Å": 0}, "structure": {"cell": {"a": 4.646, "b": 6.231, "c": 7.628, "alpha": 89.76, "beta": 104.97, "gamma": 91.71}, "sites": [["Ag", "2i", -0.0047, 0.295, 0.1582], ["Ba", "2i", 0.3233, 0.2053, 0.6689], ["F", "2i", 0.2034, 0.9856, 0.3686], ["F", "2i", 0.2179, 0.4937, 0.3455], ["F", "2i", 0.2525, 0.8906, 0.0208], ["F", "2i", 0.2475, 0.3624, -0.0024], ["F", "2i", 0.2719, 0.7484, 0.6883]], "relaxed_in": "r²SCAN", "starting_structure": "a guess, made by putting other elements into another crystal's structure, and relaxing or resizing it with learned potentials"}, "ground_state": {"method": "r²SCAN", "program": "dft", "energy_above_hull_meV_per_atom": 7, "magnetic_order": "none"}, "notes_on_the_results": {"notes": ["Without the coupling, neither edge is a threefold level that lies clear of the other bands, so no split-off energy is given."]}, "run_times": {"this_property": ["r²SCAN+SOC single point with band energies (14 atoms, 48 k-points, with a search for the band edges over many further k-points): 18 s on 16 vCPUs (AMD EPYC)."]}}